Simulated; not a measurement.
{"formula": "RhPd3", "space_group": "I4/mmm", "property": "optical response and colour of a metal", "method": {"name": "r²SCAN", "program": "dft", "known_error": "In our tests on 21 metals, its reflectance near 633 nm missed the measured one by 4 percentage points in the median, but by 19 to 28 in copper, TiN and AuAl₂, and in an earlier test by 38 in VN."}, "notes": ["The spectrum is that of independent particles, without local fields or spin–orbit coupling. The free electrons' damping isn't calculated, but taken as 0.1 eV. The transitions between bands are smeared by 0.1 eV, and their lifetimes, which would smooth peaks and dips, are left out.", "A reflectance is a flat surface's at normal incidence, and the colour is that of its mirror reflection in daylight. They and ε are means over polarisations. The film is free-standing and has that mean ε, and the sunlight is AM1.5G. The sphere is far smaller than the wavelength, and a value for a range is a mean over photon energy.", "These are the figures of the magnetic order that is given, and can change much with that order. The plasma energy and colour can be far off if the moments are false.", "The lowest plasmon is taken as the first energy at which ε₁ rises through zero with an ε₂ under 2, or under 5 if that zero is sharp. The strongest peak of energy loss can lie far higher. Over 8 eV ε₁ often grazes zero, so the plasmon can be many eV wide, and another zero could have counted. Its energy hasn't been tested against measurement.", "The remaining notes are on the crystal's structure and ground state.", "r²SCAN can give a metal moments that are too large, or that the real one lacks, and can choose the wrong order."], "caution": "The crystal's structure or ground state is in some doubt; see the notes after the results.", "structure": {"cell": {"a": 3.875, "c": 7.867}, "sites": [["Rh", "2a", 0, 0, 0], ["Pd", "2b", 0, 0, 0.5], ["Pd", "4d", 0, 0.5, 0.25]], "relaxed_in": "r²SCAN", "starting_structure": "a calculated one from the Materials Project"}, "values": {"unscreened_plasma_energy_of_free_electrons_eV": 6.18, "least_unscreened_plasma_energy_over_polarisations_eV": 5.37, "polarisation_of_plasmon_and_onset": "across c", "lowest_plasmon_eV": 8.01, "interband_onset_eV": null, "reflectance_percent": {"450 nm": 70, "550 nm": 74, "633 nm": 74, "650 nm": 74}, "permittivity_at_633_nm": {"ε1": -20, "ε2": 26}, "interband_ε2": {"0.5 eV": 102, "0.75 eV": 99, "1 eV": 59, "1.25 eV": 42, "1.5 eV": 33, "2 eV": 25, "3 eV": 11, "5 eV": 4.9}, "plasmonic_quality_−ε1/ε2_at_633_nm": 0.77, "colour_CIELAB": {"L*": 89, "a*": -1, "b*": 3, "C*": 3}, "sunlight_absorbed_by_an_opaque_piece_percent": 24, "daylight_through_a_10_nm_film_percent": 17, "width_of_hyperbolic_range_eV": 0.0, "absorption_of_a_small_sphere_in_water_um2_per_um3": {"400 to 700 nm": 11, "700 to 1350 nm": 2.6}, "mean_interband_ε2_from_800_to_2500_nm": 64}, "ground_state": {"method": "r²SCAN", "program": "dft", "energy_above_hull_meV_per_atom": 58, "magnetic_order": "ferromagnetic"}, "notes_on_the_results": {"notes": ["The free electrons' plasma energy is 6.18 eV (6.6 across c and 5.4 along c). The plasmon is given for light polarised across c, where the crystal conducts best. With the transitions between bands, the lowest plasmon lies at 8.01 eV, where that polarisation's ε₁ rises through zero and ε₂, with the free electrons' part, is 1.5.", "For light polarised across c, the ε₂ of the transitions between bands is already over 1 at 0.3 eV, the lowest energy that is looked at, so no onset is given. A clear window, in which it stays under 1 just above the plasmon, is looked for only where the plasmon lies under 5 eV.", "The absorption of a small sphere of it in water has no strong, clear peak between 0.5 and 5 eV, but rises to 109 μm² per μm³ by 5 eV. The sphere's plasmon needs ε₁ near −3.5 and a small ε₂.", "The remaining notes are on the crystal's structure and ground state.", "Learned potentials relaxed some other structures of this formula and put them higher, and DFT didn't calculate them, so one may still be lower.", "The ground state leaves out spin–orbit coupling, which is strong on Rh, and can change or remove the moments, and with them the order and any gap."]}, "run_times": {"this_property": ["r²SCAN single point with independent-particle optics (4 atoms, 3,456 k-points, 77 bands, k·p interpolation between the k-points, spin-polarised): 3.2 min on 4 vCPUs (Intel Xeon)."]}}